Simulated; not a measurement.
{"formula": "Hf15In4Al", "space_group": "P4/mmm", "property": "Bader charges", "method": {"name": "r²SCAN, with Bader's analysis of the density", "program": "our DFT code", "known_error": "In our tests on over 100 crystals, our DFT code's and VASP's mean charges of an element differed by 0.01 e in the median, and by about 0.3 e at most, in perchlorates, where our DFT code's match a calculation with all the electrons."}, "notes": ["Sites are numbered by element in the order of the structure's list, and are given only where an element's atoms differ by 0.05 e or more.", "A Bader charge is not an oxidation state: in a salt it's usually smaller, and in an alloy it also counts how the atoms share the space.", "Our own script averages the atoms' charges, and gives any maximum of the density on a bond between two like atoms of a non-metal or metalloid to those atoms.", "Electrons between the atoms, as in an electride, count as an atom's unless the density has a maximum there.", "The values leave out spin–orbit coupling."], "values": {"mean_charges_e": {"Hf": 0.4, "In": -1.28, "Al": -0.92}, "charges_of_unlike_sites_e": {"Hf1": 0.28, "Hf2": 0.42, "Hf3": 0.44, "Hf4": 0.43, "Hf5": 0.37, "Hf6": 0.42}, "mean_basin_volumes_Å3": {"Hf": 19.9, "In": 26.1, "Al": 21.6}}, "structure": {"cell": {"a": 4.397, "c": 21.942}, "sites": [["Hf", "1a", 0, 0, 0], ["Hf", "2e", 0, 0.5, 0.5], ["Hf", "2g", 0, 0, 0.1977], ["Hf", "2g", 0, 0, 0.3993], ["Hf", "4i", 0, 0.5, 0.0962], ["Hf", "4i", 0, 0.5, 0.2983], ["In", "2h", 0.5, 0.5, 0.1976], ["In", "2h", 0.5, 0.5, 0.3992], ["Al", "1c", 0.5, 0.5, 0]], "relaxed_in": "r²SCAN", "starting_structure": "a calculated one from the Alexandria database"}, "ground_state": {"method": "r²SCAN", "program": "our DFT code", "energy_above_hull_meV_per_atom": 5, "magnetic_order": "none"}, "run_times": {"this_property": ["Our DFT code, r²SCAN single point with Bader charges (20 atoms, 484 k-points): 63 s on 16 vCPUs (Intel Xeon)."]}}